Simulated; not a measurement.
{"formula": "ScRh2Sn2", "space_group": "Pmmn", "property": "Bader charges", "method": {"name": "r²SCAN, with Bader's analysis of the density", "program": "our DFT code", "known_error": "In our tests on over 100 crystals, our DFT code's and VASP's mean charges of an element differed by 0.01 e in the median, and by about 0.3 e at most, in perchlorates, where our DFT code's match a calculation with all the electrons."}, "notes": ["Sites are numbered by element in the order of the structure's list, and are given only where an element's atoms differ by 0.05 e or more.", "A Bader charge is not an oxidation state: in a salt it's usually smaller, and in an alloy it also counts how the atoms share the space.", "Our own script averages the atoms' charges, and gives any maximum of the density on a bond between two like atoms of a non-metal or metalloid to those atoms.", "Electrons between the atoms, as in an electride, count as an atom's unless the density has a maximum there.", "The values leave out spin–orbit coupling."], "values": {"mean_charges_e": {"Sc": 1.59, "Rh": -1.11, "Sn": 0.31}, "charges_of_unlike_sites_e": {"Rh1": -1.03, "Rh2": -1.19, "Sn1": 0.37, "Sn2": 0.26}, "mean_basin_volumes_Å3": {"Sc": 10.7, "Rh": 21.2, "Sn": 21.3}}, "structure": {"origin_choice": 2, "cell": {"a": 4.374, "b": 4.485, "c": 9.747}, "sites": [["Sc", "2a", 0.25, 0.25, 0.1744], ["Rh", "2b", 0.25, 0.75, 0.0003], ["Rh", "2b", 0.25, 0.75, 0.3317], ["Sn", "2a", 0.25, 0.25, 0.495], ["Sn", "2a", 0.25, 0.25, 0.8284]], "relaxed_in": "r²SCAN", "starting_structure": "a calculated one from the Alexandria database"}, "ground_state": {"method": "r²SCAN", "program": "our DFT code", "energy_above_hull_meV_per_atom": 25, "magnetic_order": "none"}, "run_times": {"this_property": ["Our DFT code, r²SCAN single point with Bader charges (10 atoms, 486 k-points): 44 s on 4 vCPUs (AMD EPYC)."]}}